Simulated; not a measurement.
{"formula": "Bi12TiO20", "space_group": "I23", "property": "point defect", "of": {"defect": "interstitial H"}, "method": {"name": "DD-RSH-CAM supercell at one k-point, with the atoms held where r²SCAN left them after a search in PBEsol, and corrected for its size", "program": "VASP 6.6.1, with our DFT code for the band gap and the permittivities, and pydefect 0.10.1 for the correction", "known_error": "Hydrogen's levels were 0.13 eV from measured ones on average in eight semiconductors, though in wide gaps it came out deep where a shallow state is also seen."}, "notes": ["Charges from +1 to −1 were calculated, in a supercell of 66 atoms whose images lie 10.2 Å apart. There, at one mean-value k-point, away from Γ, VASP relaxed nine defect structures with PBEsol, and then, with r²SCAN, the best at each charge that the defect held. A relaxation stops, often at its first step in the second functional, once it is predicted to gain under 4 meV more in the first or 8 meV in the second, and that gain is counted. One that runs out of steps may have up to 50 meV left. The size correction (after Kumagai and Oba) uses a static permittivity of 42.", "Only its likeliest places were calculated, so a lower one may have been missed. Only the nearest neighbours are listed, so longer bonds may be left out.", "The remaining notes are on the crystal's structure and ground state.", "With spin–orbit coupling a gap in r²SCAN is usually too narrow, so it needn't be nearer the real one than the gap without."], "caution": "The crystal's structure or ground state is in some doubt; see the notes after the results.", "structure": {"cell": {"a": 10.216}, "sites": [["Bi", "24f", 0.0159, 0.1769, 0.3189], ["Ti", "2a", 0, 0, 0], ["O", "8c", 0.1932, 0.1932, 0.1932], ["O", "8c", 0.3967, 0.3967, 0.3967], ["O", "24f", 0.0125, 0.3667, 0.7479]], "relaxed_in": "r²SCAN", "starting_structure": "a calculated one from the Materials Project"}, "values": {"host_band_gap_eV": 4.17, "stable_charges": [1, -1], "transition_levels": [{"charges": "+1/-1", "above_valence_band_eV": 3.53, "below_conduction_band_eV": 0.64}]}, "ground_state": {"method": "r²SCAN", "program": "our DFT code", "energy_above_hull_meV_per_atom": 0, "magnetic_order": "none"}, "notes_on_the_results": {"notes": ["VASP then ran DD-RSH-CAM on three of the defect's structures and on the perfect cell, with the atoms held. Those are the states that were stable in r²SCAN or might become so, and the hybrid hasn't tested any other charge. The valence-band top is the perfect cell's highest level, moved by r²SCAN's step from its k-point to the true top, and the gap of 4.2 eV is DD-RSH-CAM's by our DFT code. These values leave out spin–orbit coupling, which narrows the ground state's gap by 0.29 eV. DD-RSH-CAM's share of exact exchange falls from 100% at short range to 18% at long range, which is the inverse of the crystal's electronic permittivity, and is half way between at 0.4 Å. Where a band edge is made of d levels whose shell isn't full, DD-RSH-CAM's gap can be far too wide: by 1 to 3 eV in the monoxides from MnO to NiO (Liu et al., 2020, J. Phys.: Condens. Matter 32, 015502). In our tests it is 0.7 eV too wide in TiO₂, whose shell is empty, and in LiCoO₂, whose cobalt has no moment, it is 6.5 eV where HSE06 gives 4.2.", "As the Fermi level rises through the gap, the defect's charge goes from +1 to −1. (+1/−1) lies 3.53 eV above the valence-band top and 0.64 eV below the conduction-band bottom. It takes more than one electron at once (negative U), and there the charge 0 lies 0.63 eV higher by a hydrogen-like estimate.", "Counting from the valence-band top, the study from r²SCAN's energies, in HSE06's gap of 3.5 eV, has (+1/−1) at 2.85 eV. That puts (+1/−1) 0.67 eV below HSE06's conduction-band bottom.", "At a charge of +1, it has 1 O at 0.98 Å. At a charge of −1, it has 4 Bi at 2.47 to 2.51 Å and 8 O at 2.89 to 2.92 Å.", "The remaining notes are on the crystal's structure and ground state.", "The ground state's band edges weren't searched for again with spin–orbit coupling, so its gap with that may be too wide.", "Without spin–orbit coupling, a wide gap in r²SCAN of an oxide of Bi is typically within about 10% of the measured edge of absorption."]}, "run_times": {"this_property": ["Our DFT code, r²SCAN DFPT permittivity and Born charges with their ground state (33 atoms, 3×3×3 k-mesh, further k-points of its own for the field's response): 57 s on 16 vCPUs (AMD EPYC).", "Our DFT code, RPA@r²SCAN dielectric matrix at one q-point with its ground state (33 atoms, 1 k-point, 2,224 empty bands, 100 eV screening cutoff): 82 s on 16 vCPUs (AMD EPYC).", "Our DFT code, DD-RSH-CAM single point (33 atoms, 3×3×3 k-mesh): 2.1 min on 16 vCPUs (AMD EPYC).", "Our DFT code, DD-RSH-CAM's screened stand-in single point with band energies (33 atoms, 3×3×3 k-mesh, bands at 2 k-points): 3.9 min on 16 vCPUs (AMD EPYC).", "Our DFT code, r²SCAN single point (33 atoms, 5×5×5 k-mesh): 18 s on 16 vCPUs (AMD EPYC).", "Our DFT code, HSE06 single point with band energies (33 atoms, 3×3×3 k-mesh, bands at 2 k-points): 2.4 min on 16 vCPUs (AMD EPYC).", "Our DFT code, r²SCAN single point with band energies (33 atoms, 32 k-points, bands at 4 k-points): 29 s on 4 vCPUs (AMD EPYC).", "Our DFT code, r²SCAN DFPT Γ-point phonons, permittivity and Born charges with their ground state (33 atoms, 3×3×3 k-mesh, further k-points of its own for the field's response): 3.2 min on 16 vCPUs (AMD EPYC).", "pydefect, finite-size charge corrections, 15 runs: 2 to 4 s each on 4 vCPUs (AMD EPYC), summing to 39 s.", "Its runs, timed or not, include those on the perfect crystal, and the semilocal search for the defect's structures."]}}